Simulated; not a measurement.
{"formula": "NbFeSb", "space_group": "F-43m", "property": "point defect", "of": {"defect": "Sn on Sb's site"}, "method": {"name": "HSE06 supercell at one k-point, with the atoms held where r²SCAN left them after a search in PBEsol, and corrected for its size", "program": "VASP 6.6.1, with our DFT code for the band gap and the permittivities, and pydefect 0.10.1 for the correction"}, "notes": ["Charges from +1 to −1 were calculated, in a supercell of 48 atoms whose images lie 10.3 Å apart. There, at one mean-value k-point, away from Γ, VASP relaxed nine defect structures with PBEsol, and then, with r²SCAN, the best at each charge that the defect held. A relaxation stops, often at its first step in the second functional, once it is predicted to gain under 4 meV more in the first or 8 meV in the second, and that gain is counted. One that runs out of steps may have up to 50 meV left. The size correction (after Kumagai and Oba) uses a static permittivity of 41.", "HSE06 may make the gap of a non-magnetic compound of Fe far too wide, as it does pyrite's by over 1 eV, so levels may lie nearer one edge or both than is given."], "caution": "Some of these results are doubtful; see the notes after them.", "structure": {"cell": {"a": 5.925}, "sites": [["Nb", "4a", 0, 0, 0], ["Fe", "4c", 0.25, 0.25, 0.25], ["Sb", "4b", 0.5, 0.5, 0.5]], "relaxed_in": "r²SCAN", "starting_structure": "a calculated one from the Materials Project"}, "values": {"host_band_gap_eV": 1.26, "stable_charges": null, "transition_levels": null}, "ground_state": {"method": "r²SCAN", "program": "our DFT code", "energy_above_hull_meV_per_atom": 0, "magnetic_order": "none"}, "notes_on_the_results": {"notes": ["VASP then ran HSE06 on two of the defect's structures and on the perfect cell, with the atoms held. Those are the states that were stable in r²SCAN or might become so, and the hybrid hasn't tested any other charge. The valence-band top is the perfect cell's highest level, moved by r²SCAN's step from its k-point to the true top, and the gap of 1.3 eV is HSE06's by our DFT code. These values leave out spin–orbit coupling, which hardly changes the ground state's gap.", "The defect seems to be neutral at every Fermi level, with no level found in the gap. No positive state was found to be stable in the gap. No negative state was found to be stable in the gap.", "Counting from the valence-band top, the study from r²SCAN's energies, in the same gap, has (0/−1) shallow, under 0.01 eV from the valence-band top by a hydrogen-like model.", "At a charge of 0, with one unpaired electron, it has 4 Fe at 2.60 Å and 6 Nb at 2.95 Å, where Sb had 4 Fe at 2.57 Å and 6 Nb at 2.96 Å.", "At a charge of 0 the host's own atoms have taken moments in the hybrid, which the runs without spin lack. That can make it far too stable, so these levels and energies can't be trusted.", "In our runs such a defect very seldom keeps an odd electron at every Fermi level, so another stable charge and its level may well have been missed. Only the nearest neighbours are listed, so longer bonds may be left out.", "The remaining notes are on the crystal's structure and ground state.", "Without spin–orbit coupling, a narrow gap in r²SCAN of a compound of Sb, Te, Hg or Tl can be too wide as well as too narrow."], "on_the_method": {"known_error": "Only two deep acceptors' levels were checked, which were 0.06 and 0.13 eV deeper than measured."}}, "run_times": {"this_property": ["Our DFT code, r²SCAN single point (3 atoms, 6×6×6 k-mesh): 4 s on 4 vCPUs (AMD EPYC).", "Our DFT code, HSE06 single point with band energies (3 atoms, 7×7×7 k-mesh, bands at 4 k-points): 35 s on 16 vCPUs (AMD EPYC).", "Our DFT code, r²SCAN single point with band energies (3 atoms, 7×7×7 k-mesh, bands at 4 k-points): 4 s on 4 vCPUs (AMD EPYC).", "Our DFT code, r²SCAN DFPT Γ-point phonons, permittivity and Born charges with their ground state (3 atoms, 432 k-points, further k-points of its own for the field's response): 15 s on 4 vCPUs (AMD EPYC).", "pydefect, finite-size charge corrections, 8 runs: 2 s each on 4 vCPUs, summing to 16 s.", "Its runs, timed or not, include those on the perfect crystal, and the semilocal search for the defect's structures."]}}